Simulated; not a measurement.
{"formula": "AmReH9", "space_group": "P6_3/mmc", "property": "electric field gradients and quadrupole couplings", "method": {"name": "r²SCAN", "program": "dft", "known_error": "In our tests on 74 crystals, none a known magnet or with a U, 83 quadrupole couplings lay typically 10% from the measured ones, but small ones can be far off, and in four salts with nearly degenerate d orbitals Fe's Mössbauer splittings were mostly 1.6 to 3 times too large."}, "notes": ["The gradients are for atoms at rest. Vzz is the tensor's principal value of largest size. A coupling is the size of eQVzz/h, for the isotope's tabulated quadrupole moment Q (Stone, IAEA, INDC(NDS)-0833, 2021). A site's number counts its element's sites in the structure's order. The gradients are calculated with harder PAW data than usual, which can change the gradients at elements other than Re by about a tenth.", "Spin–orbit coupling is left out, which can move the gradients at and beside Am and Re. In our tests it moved some heavy elements' by next to nothing, and Bi's in Bi₂Se₃ by over half.", "The gradients are those of the magnetic state, whose order, uneven filling of the orbitals or slight distortion can give a site a gradient or an asymmetry that the structure's symmetry forbids. Where it makes a site's atoms differ, the largest is given. An NQR line leaves out the hyperfine field of that order, which would split it.", "Our tests had no ²H.", "The remaining notes are on the crystal's structure and ground state.", "Nearly all the compounds of Am from which the hull is built are copies of like elements' compounds, so a missing competing phase is likelier than usual.", "A partly filled 5f shell has several states in r²SCAN, and a calculation can end in one that is up to 0.1 eV per atom above the lowest, with another gap and another ranking of the magnetic orders. In our tests against measurement, r²SCAN bound trivalent americium too weakly, by about 0.8 eV for each Am atom, and tetravalent by 0.4. So it can make americium divalent where it really isn't.", "The ground state's moments on americium are the spins alone, without the orbital moments that spin–orbit coupling brings. In trivalent americium, the usual kind, the orbital moment cancels the spin, so americium may really have no moment.", "r²SCAN puts the filled 5f levels of americium too high and the empty ones too low, so the real gap may be much wider than r²SCAN's.", "With spin–orbit coupling a gap in r²SCAN is usually too narrow, so it needn't be nearer the real one than the gap without.", "r²SCAN can choose the wrong magnetic order, or give one to a crystal that really has none."], "caution": "The crystal's structure or ground state is in some doubt; see the notes after the results.", "values": {"sites": {"Am": {"Vzz_1e21_V_per_m2": null}, "Re": {"Vzz_1e21_V_per_m2": 4.13, "asymmetry": 0.0, "Vzz_axis": "along c", "isotope": "187Re", "quadrupole_coupling_size_MHz": 194, "highest_NQR_line_MHz": 58.1}, "H1": {"Vzz_1e21_V_per_m2": 1.28, "asymmetry": 0.31, "isotope": "2H", "quadrupole_coupling_size_MHz": 0.089, "highest_NQR_line_MHz": 0.073}, "H2": {"Vzz_1e21_V_per_m2": 1.09, "asymmetry": 0.24, "isotope": "2H", "quadrupole_coupling_size_MHz": 0.075, "highest_NQR_line_MHz": 0.061}}}, "structure": {"cell": {"a": 4.905, "c": 9.033}, "sites": [["Am", "2a", 0, 0, 0], ["Re", "2c", "1/3", "2/3", 0.25], ["H", "6h", 0.1377, 0.2754, 0.25], ["H", "12k", 0.4758, 0.9516, 0.1171]], "relaxed_in": "r²SCAN", "starting_structure": "a guess, made by putting other elements into another crystal's structure, with its cell estimated from like compounds, by learned potentials and a fit to DFT's volumes"}, "ground_state": {"method": "r²SCAN", "program": "dft", "energy_above_hull_meV_per_atom": 0, "magnetic_order": "ferromagnetic", "kind_of_order_is_decided_in_this_method": false}, "notes_on_the_results": {"notes": ["In 10²¹ V/m², Vzz comes out as −7.72 (asymmetry 0.00) at Am. That isn't given as a value, since the f shell may be partly filled, and this calculation can't be relied on for which of its orbitals are filled.", "By Löwdin's projections, Re's d orbitals hold 5.96 electrons, and dxy + dx²−y² − (dxz + dyz)/2 − dz² is +0.02, with z along the axis of Vzz. These counts move charge from anions to cations, so they compare only between sites with like neighbours, and to about 0.03 electron. A positive imbalance makes Vzz more positive, but uneven p orbitals, which aren't counted, often outweigh it.", "The remaining notes are on the crystal's structure and ground state.", "The magnetic order is undecided, since the lowest states are too close to rank with confidence.", "The gap depends on the order: in r²SCAN and on the same k-points, another state, with opposed spins and no net moment, has a gap that is 0.33 eV wider."]}, "run_times": {"this_property": ["r²SCAN single point with electric field gradients (22 atoms, 256 k-points, spin-polarised, 800 eV cutoff): 36 s on 16 vCPUs (Intel Xeon).", "r²SCAN single point (22 atoms, 256 k-points, spin-polarised): 9 s on 16 vCPUs (AMD EPYC).", "Together these used 12 vCPU-minutes."]}}